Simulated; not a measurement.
{"formula": "AcPaMo2O8", "space_group": "I-4", "property": "magnetic ground state among collinear orders", "method": {"name": "r²SCAN+U (U = 2.7 eV on Mo)", "program": "dft", "known_error": "On oxides and halides with a U in our tests, it told rightly whether a magnet has a net moment or is an antiferromagnet in 158 of 184, missed measured ordered moments by 0.3 μB on average, and gave an order to 10 of 11 that really have none."}, "notes": ["The moments are spins alone, and a site's is that within a sphere whose radius is about 0.4 of its atom's shortest bond. That holds only a third to three quarters of a 4d or 5d ion's spin.", "A label such as Mo1 counts that element's sites, in the structure's order.", "The values with spin–orbit coupling rest on a further run, with no atom moved and the spins started along c. All the others leave it out.", "Few compounds of Pa have been made, so a missing competing phase is likelier than usual.", "The gap in r²SCAN+U may be too narrow, but a U on Mo or W can also open a gap in a crystal that is really a metal."], "caution": "Some of these results are doubtful; see the notes after them.", "structure": {"cell": {"a": 5.342, "c": 11.285}, "sites": [["Ac", "2a", 0, 0, 0], ["Pa", "2c", 0, 0.5, 0.25], ["Mo", "2b", 0, 0, 0.5], ["Mo", "2d", 0, 0.5, 0.75], ["O", "8g", 0.1663, 0.2499, 0.4004], ["O", "8g", 0.2014, 0.7455, 0.8348]], "relaxed_in": "r²SCAN+U (U = 2.7 eV on Mo)", "starting_structure": "a calculated one from the Alexandria database"}, "values": {"magnetic_order": "ferromagnetic", "kind_of_order_is_decided_in_this_method": true, "net_moment_μB_per_formula_unit": 4.0, "magnetisation_T": 0.29, "site_moments_μB": {"Pa": 0.16, "Mo1": 1.04, "Mo2": 1.02}, "with_spin_orbit": {"sizes_of_spin_moments_μB": {"Pa": 0.15, "Mo": 1.03}, "net_spin_moment_μB_per_formula_unit": 3.99}, "without_it_on_the_same_k_points": {"sizes_of_spin_moments_μB": {"Pa": 0.16, "Mo": 1.03}, "net_spin_moment_μB_per_formula_unit": 4.0}, "list_of_orders": [{"order": "parallel spins", "energy_meV_per_magnetic_atom": 0}, {"order": "spins opposed in 1/4 of the Mo1–Mo2 pairs at 3.88 Å, half of the Mo1–Mo1 pairs at 5.34 Å and half of the Mo2–Mo2 pairs at 5.34 Å", "energy_meV_per_magnetic_atom": 6.2}, {"order": "spins opposed in half of the Mo1–Mo2 pairs at 3.88 Å, none of the Mo1–Mo1 pairs at 5.34 Å and none of the Mo2–Mo2 pairs at 5.34 Å", "energy_meV_per_magnetic_atom": 8.5}, {"order": "spins opposed in all of the Mo1–Mo2 pairs at 3.88 Å, none of the Mo1–Mo1 pairs at 5.34 Å and none of the Mo2–Mo2 pairs at 5.34 Å", "energy_meV_per_magnetic_atom": 15.6}]}, "ground_state": {"method": "r²SCAN+U", "program": "dft", "energy_above_hull_meV_per_atom": 167}, "notes_on_the_results": {"notes": ["By their coarse meshes of k-points, the list's energies can be several meV off.", "This is the lowest state found from eight collinear starts. The list's distances and energies, per Mo, are from rougher runs with fewer k-points, on the structure relaxed from parallel spins. With the full k-points, and relaxed only where that promised a gain, the best other state lies 6.2 meV per Mo higher. The list leaves out further states, from +9.0 up.", "The electrons with a U may settle in several states, and this is the lowest that a search found in this cell."]}}